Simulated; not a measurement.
{"formula": "Ni8ZnSi2", "space_group": "Immm", "property": "Bader charges", "method": {"name": "r²SCAN, with Bader's analysis of the density", "program": "our DFT code", "known_error": "In our tests on over 100 crystals, our DFT code's and VASP's mean charges of an element differed by 0.01 e in the median, and by about 0.3 e at most, in perchlorates, where our DFT code's match a calculation with all the electrons."}, "notes": ["Sites are numbered by element in the order of the structure's list, and are given only where an element's atoms differ by 0.05 e or more.", "A Bader charge is not an oxidation state: in a salt it's usually smaller, and in an alloy it also counts how the atoms share the space.", "Our own script averages the atoms' charges, and gives any maximum of the density on a bond between two like atoms of a non-metal or metalloid to those atoms.", "Electrons between the atoms, as in an electride, count as an atom's unless the density has a maximum there."], "structure": {"cell": {"a": 3.665, "b": 6.223, "c": 10.593}, "sites": [["Ni", "4g", 0, 0.3029, 0], ["Ni", "4i", 0, 0, 0.1504], ["Ni", "8l", 0, 0.2201, 0.3383], ["Zn", "2b", 0, 0.5, 0.5], ["Si", "4j", 0.5, 0, 0.3092]], "relaxed_in": "r²SCAN", "starting_structure": "a calculated one from the Alexandria database"}, "values": {"mean_charges_e": {"Ni": -0.16, "Zn": 0.29, "Si": 0.51}, "charges_of_unlike_sites_e": {"Ni1": -0.12, "Ni2": -0.06, "Ni3": -0.23}, "mean_basin_volumes_Å3": {"Ni": 11.2, "Zn": 10.4, "Si": 10.4}}, "ground_state": {"method": "r²SCAN", "program": "our DFT code", "energy_above_hull_meV_per_atom": 48, "magnetic_order": "none"}, "run_times": {"this_property": ["Our DFT code, r²SCAN single point with Bader charges (11 atoms, 800 k-points): 72 s on 4 vCPUs (AMD EPYC)."]}}